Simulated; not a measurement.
{"formula": "Ti2Pt9Au", "space_group": "P4/mmm", "property": "optical response and colour of a metal", "method": {"name": "r²SCAN", "program": "dft", "known_error": "In our tests on 21 metals, its reflectance near 633 nm missed the measured one by 4 percentage points in the median, but by 19 to 28 in copper, TiN and AuAl₂, and in an earlier test by 38 in VN."}, "notes": ["The spectrum is that of independent particles, without local fields or spin–orbit coupling. The free electrons' damping isn't calculated, but taken as 0.1 eV. The transitions between bands are smeared by 0.1 eV, and their lifetimes, which would smooth peaks and dips, are left out.", "A reflectance is a flat surface's at normal incidence, and the colour is that of its mirror reflection in daylight. They and ε are means over polarisations. The film is free-standing and has that mean ε, and the sunlight is AM1.5G. The sphere is far smaller than the wavelength, and a value for a range is a mean over photon energy. The dip is the lowest clear local minimum from 390 to 750 nm, and its place is only rough.", "The lowest plasmon is taken as the first energy at which ε₁ rises through zero with an ε₂ under 2, or under 5 if that zero is sharp."], "values": {"unscreened_plasma_energy_of_free_electrons_eV": 4.25, "least_unscreened_plasma_energy_over_polarisations_eV": 2.96, "polarisation_of_plasmon_and_onset": "across c", "lowest_plasmon_eV": null, "interband_onset_eV": null, "reflectance_percent": {"450 nm": 67, "550 nm": 64, "633 nm": 64, "650 nm": 64}, "permittivity_at_633_nm": {"ε1": -0.58, "ε2": 37}, "dip_in_reflectance": {"wavelength_nm": 580, "reflectance_percent": 62}, "interband_ε2": {"0.5 eV": 47, "0.75 eV": 39, "1 eV": 55, "1.25 eV": 51, "1.5 eV": 43, "2 eV": 36, "3 eV": 22, "5 eV": 5.9}, "plasmonic_quality_−ε1/ε2_at_633_nm": 0.02, "colour_CIELAB": {"L*": 84, "a*": -1, "b*": -2, "C*": 2}, "sunlight_absorbed_by_an_opaque_piece_percent": 35, "daylight_through_a_10_nm_film_percent": 10, "width_of_hyperbolic_range_eV": 0.0, "absorption_of_a_small_sphere_in_water_um2_per_um3": {"400 to 700 nm": 8.3, "700 to 1350 nm": 2.8}, "mean_interband_ε2_from_800_to_2500_nm": 46}, "structure": {"cell": {"a": 3.928, "c": 11.909}, "sites": [["Ti", "2g", 0, 0, 0.3292], ["Pt", "1c", 0.5, 0.5, 0], ["Pt", "2e", 0, 0.5, 0.5], ["Pt", "2h", 0.5, 0.5, 0.3384], ["Pt", "4i", 0, 0.5, 0.1776], ["Au", "1a", 0, 0, 0]], "relaxed_in": "r²SCAN", "starting_structure": "a calculated one from the Alexandria database"}, "ground_state": {"method": "r²SCAN", "program": "dft", "energy_above_hull_meV_per_atom": 1, "magnetic_order": "none"}, "notes_on_the_results": {"notes": ["The free electrons' plasma energy is 4.25 eV (4.8 across c and 3.0 along c). The plasmon is given for light polarised across c, where the crystal conducts best. That polarisation's ε₁ first rises through zero at 0.78 eV, but with an ε₂ of 41 that is too damped to count as a plasmon. That polarisation has no plasmon up to 24 eV.", "Up to 8 eV, the mean ε₂ of the transitions between bands has a local peak of 56 at 1.1 eV. For light polarised across c, the ε₂ of the transitions between bands is already over 1 at 0.3 eV, the lowest energy that is looked at, so no onset is given.", "At 633 nm, by axis, ε is −2.2 + 34i across c and 2.6 + 43i along c.", "The absorption of a small sphere of it in water has no strong, clear peak between 0.5 and 5 eV, but rises to 90 μm² per μm³ by 5 eV. The sphere's plasmon needs ε₁ near −3.5 and a small ε₂.", "From 1.74 eV to 2.29 eV, ε₁ is negative for one polarisation and positive for another, and that is the widest of several such stretches. But to count as hyperbolic it has to be larger in size than ε₂ in both, and no such range is 0.05 eV wide. Within that stretch it comes nearest at 1.82 eV, where ε is −2.6 + 39i across c and 3.3 + 49i along c."]}, "run_times": {"this_property": ["r²SCAN single point with independent-particle optics (12 atoms, 324 k-points, 162-point k-mesh for the optics, 215 bands, k·p interpolation between the k-points): 3.5 min on 4 vCPUs (Intel Xeon)."]}}